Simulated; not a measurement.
{"formula": "VAl8", "space_group": "I4/mmm", "property": "electric field gradients and quadrupole couplings", "method": {"name": "r²SCAN", "program": "dft", "known_error": "In our tests on 74 crystals, none a known magnet or with a U, 83 quadrupole couplings lay typically 10% from the measured ones, but small ones can be far off, and in four salts with nearly degenerate d orbitals Fe's Mössbauer splittings were mostly 1.6 to 3 times too large."}, "notes": ["The gradients are for atoms at rest. Vzz is the tensor's principal value of largest size. A coupling is the size of eQVzz/h, for the isotope's tabulated quadrupole moment Q (Stone, IAEA, INDC(NDS)-0833, 2021). A site's number counts its element's sites in the structure's order.", "The remaining notes are on the crystal's structure and ground state.", "r²SCAN can give a metal moments that are too large, or that the real one lacks, and can choose the wrong order."], "caution": "Some of these results are doubtful; see the notes after them.", "structure": {"cell": {"a": 8.575, "c": 3.837}, "sites": [["V", "2a", 0, 0, 0], ["Al", "8h", 0.3381, 0.3381, 0], ["Al", "8i", 0.3275, 0, 0]], "relaxed_in": "r²SCAN", "starting_structure": "a calculated one from the Open Quantum Materials Database"}, "values": {"sites": {"V": {"Vzz_1e21_V_per_m2": 1.87, "asymmetry": 0.29, "isotope": "51V", "quadrupole_coupling_size_MHz": 2.35, "highest_NQR_line_MHz": 0.5}, "Al1": {"Vzz_1e21_V_per_m2": 0.88, "asymmetry": 0.76, "Vzz_axis": "at right angles to c", "isotope": "27Al", "quadrupole_coupling_size_MHz": 3.11, "highest_NQR_line_MHz": 0.856}, "Al2": {"Vzz_1e21_V_per_m2": -0.87, "asymmetry": 0.67, "Vzz_axis": "along its bonds to Al and V", "isotope": "27Al", "quadrupole_coupling_size_MHz": 3.07, "highest_NQR_line_MHz": 0.858}}}, "ground_state": {"method": "r²SCAN", "program": "dft", "energy_above_hull_meV_per_atom": 91, "magnetic_order": "antiferromagnetic"}, "notes_on_the_results": {"notes": ["By Löwdin's projections, Al1's p orbital along the axis of Vzz holds 0.66 electrons, and the two across it 0.73 each on average; Al2's p orbital along the axis of Vzz holds 0.76 electrons, and the two across it 0.69 each on average. These counts move charge from anions to cations, so they compare only between sites with like neighbours, and to about 0.03 electron. In our tests an imbalance of under 0.2 electron followed the gradient poorly.", "At V, a coarser mesh of k-points may change the gradient by up to a quarter, or by 0.04 × 10²¹ V/m² where it is small.", "The gradients are those of the magnetic state, whose order, uneven filling of the orbitals or slight distortion can give a site a gradient or an asymmetry that the structure's symmetry forbids. Where it makes a site's atoms differ, the largest is given. Vzz runs from −0.87 to −0.56 at Al2. An NQR line leaves out the hyperfine field of that order, which would split it.", "The remaining notes are on the crystal's structure and ground state.", "In its magnetic order, a distortion strains the crystal by up to 1.5% and shifts atoms by up to 0.03 Å, which is averaged out in the structure that is given."]}, "run_times": {"this_property": ["r²SCAN single point with electric field gradients, 2 runs (18 atoms, spin-polarised): 20 s (324 k-points) and 39 s (700 k-points) on 16 vCPUs (AMD EPYC).", "r²SCAN single point (18 atoms, 324 k-points, spin-polarised): 29 s on 16 vCPUs (AMD EPYC).", "Together these used 23 vCPU-minutes."]}}